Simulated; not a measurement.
{"step": "SiH3CH3* → CH3* + SiH3*", "covered_by": "PF3*, 3 in the cell, or 2.6 a nm²", "face": "NiSi(111)", "about": "Part of a network of reactions for the thermal atomic layer deposition of NiSi on itself. The slab was cut from the crystal at rev-vdW-DF2's lattice (a = 5.156, b = 3.364, c = 5.600 Å), and is 8.2 Å thick, with its lowest 57% of atoms held and Ni and Si outermost. In rev-vdW-DF2 it had the lowest surface energy, by only 1 to 3%, of 39 endings of 9 low-index faces that aren't polar, each in its smallest cell, at chemical potentials midway between those of the film's equilibria with its two neighbouring solids. In rev-vdW-DF2's tests of this slab with Cl, CO and an adatom, a finer k-mesh than the energies' moved an energy of adsorption by up to 0.01 eV (0.8%), a wider cell (where the site was the same) by 0.009 eV (0.7%), and more held layers by 0.03 eV (2.3%), where the percentages are of those energies' mean size.", "method": "Plane-wave PAW DFT in our DFT code. rev-vdW-DF2 made the structures and vibrations, from starts that learned potentials proposed, and r²SCAN+rVV10, optB88-vdW and RPBE are single points on those structures. optB88-vdW is close kin to rev-vdW-DF2, so their agreement shows little. RPBE has no dispersion, so it binds large fragments too weakly, to the slab and to each other. A star marks what is adsorbed. Energies are electronic, with no zero-point energy unless they say so. PET-MAD ran with D3 dispersion. The slab is Ni42Si48, with its lowest 51 atoms held, in a cell of 1.16 nm² by 25 Å, with a dipole correction. Its k-mesh is 2×2 shifted for structures and 3×3 shifted for energies, which are extrapolated from a Gaussian smearing of 0.2 eV. Each energy had a search for lower electronic states. rev-vdW-DF2's also tested for a magnet, and the other methods have spin only where it found one. In a bond or a structure the slab's atoms are marked (s) and the layer's (l), and z is from the slab's highest atom under the layer alone. Atoms count as bonded within 1.22 times the sum of their covalent radii plus 0.1 Å, and hollows of different stacking aren't told apart. Wavenumbers are with the slab held still, so by the reduced mass the stretch of a bond to one of its atoms is too low, by up to about half where that atom is much the lighter. The layer is held still too, so the stretch of a heavy atom's bond to one of its light atoms can be several times too low. The layer's copies are spectators, and whatever the equation names is added to them. Every structure has that same count, which stay whole on the slab but are arranged anew, and its energy is taken against the layer alone, as its own search arranged it, which needn't be the lowest way. What is added can squeeze the spectators into the rest of a small cell, which can cost more than on a wide face at this coverage. Only a metal atom that is added, bare or in a complex, may bond to spectators, and not if one of its ligands is their like. Any other bond to one counts as another species, and so as another step. Whether such a layer would form, or last at a process's temperature, isn't tested here. Each reactant and product is at its lowest found, in a cell of its own with the whole layer. But SiH3CH3* was sought by landing the free molecule, so a lower form may lie behind a barrier. A path may pass through such a form, and the values still count from the given one.", "the_layer_alone_in_rev-vdW-DF2": {"copies_by_their_bonds": {"P to 1 Ni": 3}}, "search": "The learned potential PET-MAD began 18 scans and 40 guesses with the bonds half made, tried tops in 112 further arrangements of the spectators, and refined the lowest. A further search put DFT's top on the clean face among the spectators. DFT tried only the lowest few paths, and a lower one may exist. Moves between sites, of the spectators too, are taken to be faster than the step.", "known_errors": ["Against 15 barriers of small molecules on Ru, Rh, Ir and NiAl, derived from measurements (three are those of functionals that match molecular beams, one of them RPBE), the mean absolute error was 0.41 eV (46% of the mean size) in rev-vdW-DF2, 0.50 (55%) in r²SCAN+rVV10, 0.35 (39%) in optB88-vdW and 0.16 (18%) in RPBE. On average rev-vdW-DF2 put the 7 from the gas 0.56 eV (77%) too low, the 5 splittings on the surface 0.29 eV (31%) too low and the 3 recombinations 0.28 eV (22%) too high. In rev-vdW-DF2, 29 differences between them of over 0.2 eV (0.87 on average) were 58% off, and 86% had the right sign. So rev-vdW-DF2 missed our pass mark (0.2 eV and 25%, with differences under 50% off and 85% right in sign). RPBE met it. Trends between faces are barely tested. No measured case had a halogen, a precursor or a large ligand, or was on Mo or a silicide.", "That check is of clean faces. Among spectators only two values were checked, water's binding among O on Ru and CO's barrier to burning among O on Rh (with 0.44 of a layer, against the measured 0.5), and the mean absolute error was 0.18 eV (20% of the mean size) in rev-vdW-DF2, 0.33 (37%) in r²SCAN+rVV10, 0.18 (21%) in optB88-vdW and 0.27 (30%) in RPBE. These are too few for a pass.", "A lower arrangement may exist. A fragment that is no step's reactant has seldom had such a start.", "Of 161 random states and tops on covered faces, a search twice as long from another seed found one lower by over 0.1 eV for 29 (18%), by 1.12 eV at most, and only a higher one for 25. It found one for 1 of the 2 that had none.", "In 14 random cases with no spin in the narrower cells, VASP's r²SCAN+rVV10 gave the saddles' heights over their two ends within 0.008 eV of this program's on average (1.0% of their mean size), and 0.04 eV at worst."], "outcome": "The top is a saddle that was converged on DFT's forces, with a negative curvature along its mode. DFT relaxations from its two sides gave the structures before and after it. Those could stop at 0.05 eV/Å, so either may be a shelf and no true minimum.", "top_above_the_reactants_eV": {"covered": {"rev-vdW-DF2": 1.5, "r²SCAN+rVV10": 1.49, "optB88-vdW": 1.59, "RPBE": 1.84, "range": "0.35 eV, 22% of their mean size (0.10 eV without RPBE)"}, "clean": {"r²SCAN+rVV10": 1.28, "optB88-vdW": 1.41, "RPBE": 1.51}}, "top_above_the_free_molecule_eV": {"covered": {"rev-vdW-DF2": 1.11, "r²SCAN+rVV10": 1.05, "optB88-vdW": 1.12, "RPBE": 2.2, "range": "1.15 eV, 84% of their mean size (0.07 eV without RPBE)", "signs": "agree"}, "clean": {"r²SCAN+rVV10": 0.86, "optB88-vdW": 0.99, "RPBE": 1.66}}, "top_above_the_products_eV": {"covered": {"rev-vdW-DF2": 2.79, "r²SCAN+rVV10": 2.99, "optB88-vdW": 2.87, "RPBE": 2.89, "range": "0.20 eV, 7% of their mean size (0.20 eV without RPBE)"}, "clean": {"r²SCAN+rVV10": 2.67, "optB88-vdW": 2.61, "RPBE": 2.65}}, "reaction_energy_eV": {"covered": {"rev-vdW-DF2": -1.29, "r²SCAN+rVV10": -1.51, "optB88-vdW": -1.28, "RPBE": -1.05, "range": "0.46 eV, 36% of their mean size (0.23 eV without RPBE)", "signs": "agree"}, "clean": {"rev-vdW-DF2": -1.2, "r²SCAN+rVV10": -1.39, "optB88-vdW": -1.2, "RPBE": -1.14}}, "rise_of_the_top_from_the_clean_face_eV": {"r²SCAN+rVV10": 0.19, "optB88-vdW": 0.13, "RPBE": 0.53, "signs": "agree"}, "rates": {"about": "By transition-state theory, at kT/h over the highest in free energy of the top and the two sides, with no tunnelling, diffusion or count of equivalent paths. Where two fragments meet, a constant is per site, and is to be multiplied by both coverages. The adsorbate's atoms vibrate harmonically on a rigid slab, with imaginary modes and those under 50 cm⁻¹ raised to that, which understates the entropy of what is loosely bound. They leave out the layer's own vibrations and the entropy of its arrangements.", "°C": [200, 300, 400], "forward": {"rev-vdW-DF2_zero_point_change_to_the_top_eV": -0.05, "rev-vdW-DF2_prefactor_over_the_top_at_300_°C_per_s": "3.6e+11", "log10_rate_constant_per_s": {"rev-vdW-DF2": [-4.0, -1.3, 0.7], "r²SCAN+rVV10": [-3.8, -1.1, 0.8], "optB88-vdW": [-4.9, -2.0, 0.0], "RPBE": [-7.5, -4.2, -1.9], "range": [3.7, 3.1, 2.7], "range_without_RPBE": [1.1, 0.9, 0.8]}}, "backward": {"rev-vdW-DF2_zero_point_change_to_the_top_eV": -0.06, "rev-vdW-DF2_prefactor_over_the_top_at_300_°C_per_s": "5.4e+12", "log10_rate_constant_per_s": {"rev-vdW-DF2": [-16.4, -11.3, -7.7], "r²SCAN+rVV10": [-18.6, -13.1, -9.2], "optB88-vdW": [-17.2, -12.0, -8.3], "RPBE": [-17.5, -12.2, -8.5], "range": [2.2, 1.8, 1.5], "range_without_RPBE": [2.2, 1.8, 1.5]}}, "from_the_gas": {"about": "Of an ideal gas that is trapped at every collision, and then either leaves or takes this step, on 15 sites a nm². It assumes a free way to where the path begins, which may be a ready hole in the layer, so the real chance may be orders of magnitude lower.", "collisions_per_site_and_s_at_10_Pa": [12000.0, 11000.0, 10000.0], "log10_chance_per_collision_if_the_way_in_is_free": {"rev-vdW-DF2": [-16.0, -13.8, -12.3], "r²SCAN+rVV10": [-15.3, -13.3, -11.8], "optB88-vdW": [-16.0, -13.8, -12.3], "RPBE": [-27.5, -23.3, -20.4], "range": [12.2, 10.0, 8.6], "range_without_RPBE": [0.7, 0.5, 0.5]}}}, "in_rev-vdW-DF2": {"apart": {"SiH3CH3*": "no bond to the slab", "CH3*": "C to 1 Si", "SiH3*": "Si to 1 Si"}, "along_the_path": {"before": {"eV_against_the_top_on_the_structures_mesh": -1.39, "parting_C1–Si5_Å": 1.88, "bonded": "it lies clear of the slab"}, "top": {"eV_against_the_top_on_the_structures_mesh": 0.0, "parting_C1–Si5_Å": 2.27, "bonded": "C to 1 Si; Si to 1 Si"}, "after": {"eV_against_the_top_on_the_structures_mesh": -1.75, "parting_C1–Si5_Å": 3.4, "bonded": "C to 1 Si; Si to 1 Ni and 1 Si"}}, "at_the_top": {"bonds_to_the_slab_Å": {"C1–Si(s)": [2.02], "Si5–Si(s)": [2.75]}, "own_bonds_Å": {"C1–H2": 1.09, "C1–H3": 1.1, "C1–H4": 1.14, "C1–Si5": 2.27, "Si5–H6": 1.49, "Si5–H7": 1.48, "Si5–H8": 1.49}, "bader_charge_e": -0.23, "bader_charges_e": {"C1": -0.85, "H2": 0.09, "H3": 0.06, "H4": 0.07, "Si5": 2.32, "H6": -0.62, "H7": -0.65, "H8": -0.64}, "work_function_eV": {"the_layer_alone": 5.04, "with_it": 4.73}, "wavenumbers_cm-1": "342i 93 130 156 203 254 320 386 510 572 655 743 822 876 968 1207 1331 1347 2129 2151 2235 2351 2949 3085", "to_the_nearest_spectators_Å": ["H7–P(l) 2.72", "H4–P(l) 3.13", "Si5–F(l) 3.18"], "structure_Å": "C1 0.00 0.00 1.85; H2 0.06 -0.74 2.66; H3 -0.32 0.99 2.21; H4 -0.92 -0.34 1.27; Si5 2.04 0.77 2.49; H6 3.41 0.20 2.32; H7 1.89 2.23 2.37; H8 1.60 0.38 3.86; Si(s) 1.01 -0.19 0.12; P(l) 3.80 4.15 2.04; P(l) -3.72 0.83 2.06; F(l) 1.52 -2.26 3.28"}}, "notes": ["In RPBE the reactant lies above the free molecule at this structure, so barriers and rates from that state mean little there."], "run_times": ["a search for a fragment's layers with the learned potential PET-MAD (126 atoms): 3,081 s on 16 vCPUs (AMD EPYC).", "anneals by molecular dynamics, and relaxations with a learned potential, and not DFT (102 atoms): 28 s on one shared H100.", "relaxations with a learned potential, and not DFT (102 atoms): 2 s on one shared H100.", "rev-vdW-DF2 relaxation of a slab in our DFT code, 4 runs (102 atoms): 90 to 108 s each on 16 vCPUs (AMD EPYC).", "rev-vdW-DF2 single point on a slab in our DFT code, with a search for lower electronic states, 3 runs (102 to 110 atoms): 101 to 438 s each on 16 vCPUs (AMD EPYC, Intel Xeon).", "a search for a fragment's poses with the learned potential PET-MAD (98 atoms): 425 s on 16 vCPUs (AMD EPYC).", "a search for a step's saddles with the learned potential PET-MAD, 3 runs (98 to 110 atoms): 1,533 to 5,429 s each on 16 vCPUs (AMD EPYC, Intel Xeon).", "a search for a fragment's poses among spectators with the learned potential PET-MAD (110 atoms): 924 s on 16 vCPUs (AMD EPYC).", "rev-vdW-DF2 search for a saddle and its ends in our DFT code, with the learned potential PET-MAD choosing the steps, 2 runs (110 atoms): 326 to 1,108 s each on 16 vCPUs (Intel Xeon).", "r²SCAN+rVV10 single point on a slab in our DFT code, with a search for lower electronic states, 2 runs (102 to 110 atoms): 225 to 355 s each on 16 vCPUs (AMD EPYC, Intel Xeon).", "optB88-vdW single point on a slab in our DFT code, with a search for lower electronic states, 2 runs (102 to 110 atoms): 54 to 63 s each on 16 vCPUs (AMD EPYC).", "RPBE single point on a slab in our DFT code, with a search for lower electronic states, 2 runs (102 to 110 atoms): 51 to 123 s each on 16 vCPUs (AMD EPYC, Intel Xeon).", "rev-vdW-DF2 force constants of an adsorbate by finite differences in our DFT code, 2 runs (110 atoms): 370 to 901 s each on 16 vCPUs (AMD EPYC, Intel Xeon)."]}